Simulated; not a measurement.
{"step": "MoO2Cl* → MoO2* + Cl*", "face": "hexagonal MoSi₂(10-11)", "about": "Part of a network of reactions for the thermal atomic layer deposition of MoSi2 on itself. The slab was cut from the crystal at rev-vdW-DF2's lattice (a = 4.612, c = 6.600 Å), and is 6.8 Å thick, with its lowest 45% of atoms held and Si outermost. In rev-vdW-DF2 it had the lowest surface energy, by only 0.7%, of 24 endings of 6 low-index faces that aren't polar, each in its smallest cell, at chemical potentials midway between those of the film's equilibria with its two neighbouring solids. In rev-vdW-DF2's tests of this slab with Cl, CO and an adatom, a finer k-mesh than the energies' moved an energy of adsorption by up to 0.02 eV (1.5%), a wider cell (where the site was the same) by 0.02 eV (1.3%), and more held layers by 0.03 eV (2.0%), where the percentages are of those energies' mean size. The solid MoSi2 of a cycle's reactions is the usual form, against which this one's static energy is +0.028 eV an atom in rev-vdW-DF2. The film is taken to be this form of the crystal, though it may grow in another, or be amorphous.", "method": "Plane-wave PAW DFT in our DFT code. rev-vdW-DF2 made the structures and vibrations, from starts that learned potentials proposed, and r²SCAN+rVV10, optB88-vdW and RPBE are single points on those structures. optB88-vdW is close kin to rev-vdW-DF2, so their agreement shows little, and RPBE has no dispersion, so it binds large fragments too weakly. A star marks what is adsorbed. Each fragment is alone in its cell on a clean face, where a film that grows is crowded and rough. Energies are electronic, with no zero-point energy unless they say so. The slab is Mo18Si42, with its lowest 27 atoms held, in a cell of 1.07 nm² by 22.5 Å, with a dipole correction. Its k-mesh is 2×2 shifted for structures and 3×3 for energies, which are extrapolated from a Gaussian smearing of 0.2 eV. Each energy had a search for lower electronic states. rev-vdW-DF2's also tested for a magnet, and the other methods have spin only where it found one. Wavenumbers are with the slab held still, so by the reduced mass the stretch of a bond to one of its atoms is too low, by up to about half where that atom is much the lighter. Reactants and products are each at their lowest found, and apart, from runs that aren't among those timed here. Atoms count as bonded within 1.22 times the sum of their covalent radii plus 0.1 Å, and hollows of different stacking aren't told apart.", "search": "The learned potential PET-MAD began 18 scans and 40 guesses with the bonds half made, and refined the lowest, which it also tried at 24 other places. Another learned potential climbed from 32 copies of the lowest tops. DFT tried 2 of the lowest paths, and a lower one may exist. Moves between sites and conformers are taken to be faster than the step. One calculator jumped between all these structures, which is the likely cause of any warning on its trajectory's energy.", "known_errors": ["Against 15 barriers of small molecules on Ru, Rh, Ir and NiAl, derived from measurements (three are those of functionals that match molecular beams, one of them RPBE), the mean absolute error was 0.41 eV (46% of the mean size) in rev-vdW-DF2, 0.50 (55%) in r²SCAN+rVV10, 0.35 (39%) in optB88-vdW and 0.16 (18%) in RPBE. On average rev-vdW-DF2 put the 7 from the gas 0.56 eV (77%) too low, the 5 splittings on the surface 0.29 eV (31%) too low and the 3 recombinations 0.28 eV (22%) too high. In rev-vdW-DF2, 29 differences between them of over 0.2 eV (0.87 on average) were 58% off, and 86% had the right sign. So rev-vdW-DF2 missed our pass mark (0.2 eV and 25%, with differences under 50% off and 85% right in sign). RPBE met it. Trends between faces are barely tested. No measured case had a halogen, a precursor or a large ligand, or was on Mo or a silicide.", "In all 26 whole reactions that were checked against tabulated enthalpies (of metal halides, carbonyls and RuO₄), all four methods put the way from the gaseous precursor to the film too far uphill, by a mean 1.6 to 1.9 eV a molecule (47% to 57% of the mean size). Their spread doesn't show this error, and how it's shared among the steps is unknown.", "A random 162 steps were searched again on PET-MAD alone, about three times as hard and from another seed. In rev-vdW-DF2 its top was over 0.1 eV lower (about 14% of a typical barrier) in 24, and that much higher in 11. Only 10 of the lower ones were converged saddles that lead to the products, and those were at most 0.5 eV lower.", "As a test of the program alone, VASP made r²SCAN+rVV10 single points on the same structures for 1099 steps of smaller fragments without spin. Its barriers differed from our DFT code's by a mean 0.004 eV (0.6% of their mean size), and by at most 0.03."], "outcome": "The top is a saddle that was converged on DFT's forces, with a negative curvature along its mode. DFT relaxations from its two sides gave the structures before and after it. Those could stop at 0.05 eV/Å, so either may be a shelf and no true minimum.", "top_above_the_reactants_eV": {"rev-vdW-DF2": 0.62, "r²SCAN+rVV10": 0.66, "optB88-vdW": 0.61, "RPBE": 0.72, "range": "0.11 eV, 17% of their mean size (0.05 eV without RPBE)"}, "reaction_energy_eV": {"rev-vdW-DF2": -0.09, "r²SCAN+rVV10": -0.07, "optB88-vdW": -0.13, "RPBE": 0.14, "range": "0.27 eV, 251% of their mean size (0.06 eV without RPBE)", "signs": "differ, but only by RPBE's"}, "rates": {"about": "By transition-state theory, at kT/h over the highest in free energy of the top and the two sides, with no tunnelling, diffusion or count of equivalent paths. Where two fragments meet, a constant is per site, and is to be multiplied by both coverages. The adsorbate's atoms vibrate harmonically on a rigid slab, with imaginary modes and those under 50 cm⁻¹ raised to that, which understates the entropy of what is loosely bound.", "°C": [200, 300, 400], "forward": {"rev-vdW-DF2_zero_point_change_to_the_top_eV": -0.01, "rev-vdW-DF2_prefactor_over_the_top_at_300_°C_per_s": "1.8e+12", "log10_rate_constant_per_s": {"rev-vdW-DF2": [5.8, 6.9, 7.7], "r²SCAN+rVV10": [5.3, 6.6, 7.4], "optB88-vdW": [5.8, 6.9, 7.7], "RPBE": [4.6, 6.0, 6.9], "range": [1.2, 0.9, 0.8], "range_without_RPBE": [0.5, 0.3, 0.3]}}, "backward": {"rev-vdW-DF2_zero_point_change_to_the_top_eV": -0.01, "rev-vdW-DF2_prefactor_over_the_top_at_300_°C_per_s": "6.4e+12", "log10_rate_constant_per_s": {"rev-vdW-DF2": [5.4, 6.7, 7.6], "r²SCAN+rVV10": [5.2, 6.5, 7.5], "optB88-vdW": [5.0, 6.4, 7.3], "RPBE": [6.7, 7.8, 8.6], "range": [1.7, 1.4, 1.3], "range_without_RPBE": [0.4, 0.3, 0.3]}}}, "in_rev-vdW-DF2": {"apart": {"MoO2Cl*": "Mo to 2 Mo and 3 Si; O to 1 Si; O to 1 Mo and 1 Si", "MoO2*": "Mo to 2 Mo and 3 Si; O to 1 Si; O to 1 Mo and 1 Si", "Cl*": "Cl to 1 Mo and 1 Si"}, "along_the_path": {"before": {"eV_against_the_top_on_the_structures_mesh": -0.29, "parting_Mo1–Cl2_Å": 2.54, "bonded": "Mo to 2 Mo and 3 Si; Cl to 1 Si; O to 1 Si; O to 1 Mo and 1 Si"}, "top": {"eV_against_the_top_on_the_structures_mesh": 0.0, "parting_Mo1–Cl2_Å": 3.3, "bonded": "Mo to 2 Mo and 3 Si; Cl to 1 Si; O to 1 Si; O to 1 Mo and 1 Si"}, "after": {"eV_against_the_top_on_the_structures_mesh": -0.32, "parting_Mo1–Cl2_Å": 4.22, "bonded": "Mo to 2 Mo and 3 Si; Cl to 2 Si; O to 1 Si; O to 1 Mo and 1 Si"}}, "at_the_top": {"bonds_to_the_slab_Å": {"Mo1–Mo(s)": [2.39, 2.77], "Mo1–Si(s)": [2.56, 2.68, 2.85], "Cl2–Si(s)": [2.14], "O3–Si(s)": [1.67], "O4–Si(s)": [1.71], "O4–Mo(s)": [2.19]}, "own_bonds_Å": {"Mo1–O3": 1.99, "Mo1–O4": 2.04}, "bader_charge_e": -2.41, "bader_charges_e": {"Mo1": 0.99, "Cl2": -0.7, "O3": -1.35, "O4": -1.35}, "work_function_eV": {"clean": 5.07, "with_it": 4.98}, "d_band_centre_of_the_bonded_atoms_when_clean_eV": -0.19, "largest_move_of_a_slab_atom_Å": 0.54, "wavenumbers_cm-1": "87i 79 129 164 204 235 286 340 388 485 586 606", "structure_Å": "Mo1 0.00 0.00 0.50; Cl2 2.48 -1.65 1.93; O3 -1.08 -1.57 1.10; O4 -1.76 1.03 0.55; Mo(s) 0.50 -0.79 -1.71; Mo(s) -0.84 2.06 -1.14; Si(s) 1.68 1.77 -0.28; Si(s) -1.72 -2.11 -0.34; Si(s) 2.49 -0.81 -0.05; Si(s) -3.34 0.55 0.10"}}, "run_times": ["a search for a fragment's poses with the learned potential PET-MAD (64 atoms): 400 s on 16 vCPUs (AMD EPYC).", "a search for a step's saddles with the learned potential PET-MAD (64 atoms): 552 s on 16 vCPUs (AMD EPYC).", "rev-vdW-DF2 search for a saddle and its ends in our DFT code, with the learned potential PET-MAD choosing the steps, 2 runs (64 atoms): 290 to 320 s each on 16 vCPUs (Intel Xeon).", "rev-vdW-DF2 relaxation of a slab in our DFT code (60 atoms): 35 s on 16 vCPUs (Intel Xeon).", "rev-vdW-DF2 single point on a slab in our DFT code, with a search for lower electronic states, 3 runs (60 to 64 atoms): 17 to 202 s each on 16 vCPUs (AMD EPYC).", "r²SCAN+rVV10 single point on a slab in our DFT code, with a search for lower electronic states, 2 runs (60 to 64 atoms): 61 to 64 s each on 16 vCPUs (AMD EPYC).", "optB88-vdW single point on a slab in our DFT code, with a search for lower electronic states, 2 runs (60 to 64 atoms): 49 to 101 s each on 16 vCPUs (AMD EPYC, Intel Xeon).", "RPBE single point on a slab in our DFT code, with a search for lower electronic states, 2 runs (60 to 64 atoms): 21 to 34 s each on 16 vCPUs (AMD EPYC, Intel Xeon).", "searches for saddles and their ends with a learned potential, and not DFT (64 atoms): 7 s on one shared H100.", "rev-vdW-DF2 force constants of an adsorbate by finite differences in our DFT code (64 atoms): 353 s on 16 vCPUs (AMD EPYC)."]}